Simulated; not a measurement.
{"formula": "ZrAuZn11", "space_group": "C2/m", "property": "Bader charges", "method": {"name": "r²SCAN, with Bader's analysis of the density", "program": "our DFT code", "known_error": "In our tests on over 100 crystals, our DFT code's and VASP's mean charges of an element differed by 0.01 e in the median, and by about 0.3 e at most, in perchlorates, where our DFT code's match a calculation with all the electrons."}, "notes": ["Sites are numbered by element in the order of the structure's list, and are given only where an element's atoms differ by 0.05 e or more.", "A Bader charge is not an oxidation state: in a salt it's usually smaller, and in an alloy it also counts how the atoms share the space.", "Our own script averages the atoms' charges, and gives any maximum of the density on a bond between two like atoms of a non-metal or metalloid to those atoms.", "Electrons between the atoms, as in an electride, count as an atom's unless the density has a maximum there.", "The values leave out spin–orbit coupling."], "values": {"mean_charges_e": {"Zr": 1.46, "Au": -1.08, "Zn": -0.04}, "charges_of_unlike_sites_e": {"Zn1": 0.09, "Zn2": -0.14, "Zn3": -0.07, "Zn4": 0.02}, "mean_basin_volumes_Å3": {"Zr": 16.7, "Au": 20.7, "Zn": 14.3}}, "structure": {"cell": {"a": 5.17, "b": 12.232, "c": 6.672, "beta": 112.65}, "sites": [["Zr", "2a", 0, 0, 0], ["Au", "2c", 0, 0, 0.5], ["Zn", "2d", 0, 0.5, 0.5], ["Zn", "4e", 0.25, 0.25, 0], ["Zn", "8j", 0.0946, 0.3931, 0.2082], ["Zn", "8j", 0.1806, 0.1777, 0.3489]], "relaxed_in": "r²SCAN", "starting_structure": "a calculated one from the Alexandria database"}, "ground_state": {"method": "r²SCAN", "program": "our DFT code", "energy_above_hull_meV_per_atom": 19, "magnetic_order": "none"}, "run_times": {"this_property": ["Our DFT code, r²SCAN single point with Bader charges (13 atoms, 450 k-points): 19 s on 16 vCPUs (AMD EPYC)."]}}